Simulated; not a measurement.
{"formula": "BaSr2Sb2", "space_group": "P-3m1", "property": "Seebeck coefficient against doping and temperature", "of": {"carriers": "electrons"}, "method": {"name": "Boltzmann equation at a constant relaxation time, on HSE06's bands with spin–orbit coupling, as our own script fitted them to its levels and r²SCAN's", "program": "The DFT code and BoltzTraP2 26.3.1", "known_error": "In our only tests with gaps over 1 eV in r²SCAN, on three oxides and TiCoSb, whose gaps reach 2.2 eV, it fell short of all 14 measured coefficients, typically by a third. Our checks add no k-points between the lines that a note describes, so a value can occasionally be off by several times what they show, above all where many bands cross near an edge, as in a supercell."}, "notes": ["Each mass is that of one parabolic band with as many electrons and the same conductivity or Seebeck coefficient.", "The values without an axis are for grains of all orientations side by side.", "While one sign of carrier conducts, the coefficient depends on how the relaxation time changes with energy, and not on its length. The second set of values has scattering in proportion to the density of states, which in doped crystals missed measurements by more, nearly always falling short, and sometimes had the wrong sign.", "The highest power factor is sought among the dopings of 10¹⁷ to 10²¹ per cm³ that give the coefficient the carriers' own sign, and leave the Fermi level within 0.5 eV of the gap.", "Doping only moves the Fermi level in the static crystal's bands, which is crude at 10²¹ per cm³. Phonon drag and polarons are left out, and whether the crystal can be so doped or so heated isn't calculated.", "The remaining notes are on the crystal's structure and ground state.", "The gap in r²SCAN+rVV10 is typically 20 to 30% too narrow, by our tests."], "values": {"net_doping_per_cm3": [1e+18, 1e+19, 1e+20, 1e+21], "seebeck_coefficient_microvolt_per_K": {"300 K": [-522, -326, -147, -48], "600 K": [-621, -423, -233, -88], "900 K": [-679, -481, -287, -117]}, "seebeck_coefficient_with_scattering_by_density_of_states_microvolt_per_K": {"300 K": [-470, -275, -100, -7], "600 K": [-557, -360, -170, -39], "900 K": [-613, -415, -222, -69]}, "seebeck_coefficient_by_axis_microvolt_per_K": {"a": {"300 K": [-521, -324, -145, -41], "600 K": [-614, -417, -226, -78], "900 K": [-670, -472, -277, -107]}, "c": {"300 K": [-526, -330, -152, -60], "600 K": [-633, -436, -246, -102], "900 K": [-695, -497, -303, -131]}}, "conductivity_over_relaxation_time_1e18_per_ohm_m_s": {"300 K": [0.046, 0.46, 4.4, 32], "600 K": [0.04, 0.4, 3.9, 30], "900 K": [0.035, 0.35, 3.4, 28]}, "conductivity_over_relaxation_time_by_axis_1e18_per_ohm_m_s": {"a": {"300 K": [0.047, 0.47, 4.4, 29], "600 K": [0.04, 0.4, 3.8, 27], "900 K": [0.033, 0.33, 3.2, 24]}, "c": {"300 K": [0.044, 0.44, 4.3, 37], "600 K": [0.041, 0.41, 4.0, 36], "900 K": [0.038, 0.38, 3.7, 34]}}, "undoped_seebeck_coefficient_microvolt_per_K": {"900 K": -353}, "undoped_seebeck_coefficient_with_scattering_by_density_of_states_microvolt_per_K": {"900 K": -301}, "undoped_seebeck_coefficient_by_axis_microvolt_per_K": {"a": {"900 K": -490}, "c": {"900 K": -168}}, "undoped_conductivity_over_relaxation_time_1e18_per_ohm_m_s": {"900 K": 0.00053}, "undoped_conductivity_over_relaxation_time_by_axis_1e18_per_ohm_m_s": {"a": {"900 K": 0.00045}, "c": {"900 K": 0.00067}}, "undoped_carriers_of_each_sign_per_cm3": {"900 K": 1e+16}, "fermi_level_above_the_conduction_band_bottom_eV": {"300 K": [-0.09, -0.03, 0.05, 0.22], "600 K": [-0.25, -0.12, 0.01, 0.21], "900 K": [-0.43, -0.25, -0.06, 0.19]}, "conductivity_mass_in_electron_masses": {"300 K": [0.61, 0.61, 0.64, 0.89], "600 K": [0.7, 0.7, 0.73, 0.95], "900 K": [0.81, 0.81, 0.83, 1.0]}, "seebeck_mass_in_electron_masses": {"300 K": [1.3, 1.3, 1.3, 1.6], "600 K": [1.3, 1.3, 1.4, 1.5], "900 K": [1.4, 1.4, 1.4, 1.5]}, "highest_power_factor_over_relaxation_time_1e10_W_per_m_K2_s": {"300 K": 9.5, "600 K": 26, "900 K": 41}, "doping_at_that_power_factor_per_cm3": {"300 K": 1e+20, "600 K": 4e+20, "900 K": 5e+20}, "seebeck_coefficient_at_that_power_factor_microvolt_per_K": {"300 K": -135, "600 K": -136, "900 K": -158}, "gap_of_these_bands_eV": 1.58}, "structure": {"cell": {"a": 5.442, "c": 8.193}, "sites": [["Ba", "1a", 0, 0, 0], ["Sr", "2d", "1/3", "2/3", 0.3484], ["Sb", "2d", "1/3", "2/3", 0.765]], "relaxed_in": "r²SCAN+rVV10", "starting_structure": "a calculated one, made by putting other elements into a structure from the Materials Project or the Crystallography Open Database and relaxing it with the learned potential PET-OMat"}, "ground_state": {"method": "r²SCAN+rVV10", "program": "dft", "energy_above_hull_meV_per_atom": 7, "magnetic_order": "none"}, "notes_on_the_results": {"notes": ["The bands are r²SCAN's, corrected by a fit to HSE06's own levels at 65 k-points. Near the edges the fit misses a point that is left out of it by about 11 meV, on average.", "The bands have a gap of 1.58 eV, against a gap of 1.37 eV in r²SCAN with spin–orbit coupling.", "Within 0.3 eV of their bottom, the conduction bands have minima at M (3 valleys). Valleys with a barrier of under 15 meV between them count as one. Where two bands cross, the interpolation can make the crossing look like a valley.", "The sums count the calculated bands' states within 1.2 eV of the band edges, with BoltzTraP2's limit on the Fermi function's argument (fd._FD_XMAX) set to 60. For the second set, our script finds the mean squared velocity at each energy in bins of 0.005 meV, on up to eight randomly shifted k-meshes.", "BoltzTraP2 interpolated the bands from 414 k-points that symmetry leaves distinct, and misses further points near the edges by about 1 meV. The crystal's lattice planes lie up to 8.2 Å apart, so each k-point near a band edge was put on a line of 20 across the zone, at right angles to those planes. As a check, the sums were repeated with lines of half as many, and with a Fourier series that is smoother from one line to the next, each time with other random shifts. That changes the given tables of Seebeck coefficients and conductivities by 2% or less, with a coefficient's size taken as at least 86 μV/K and at most 500.", "The undoped values hang on the gap, and the coefficient above all on the assumption that electrons and holes have the same relaxation time. At 900 K they hold only for a perfect crystal, since a real one's defects can outnumber so few carriers. At 300 and 600 K so few carriers cross the gap that they aren't given."]}, "run_times": {"this_property": ["r²SCAN single point, 2 runs (5 atoms): 6 s (75 k-points) and 12 s (240 k-points) on 4 vCPUs (AMD EPYC).", "r²SCAN single point with band energies, 2 runs (5 atoms, 75 k-points): 7 s (bands at 9 k-points) and 11 s (bands at 38 k-points) on 4 vCPUs (AMD EPYC).", "r²SCAN+SOC single point with band energies, 2 runs (5 atoms, 75 k-points): 8 s (bands at 31 k-points) and 17 s (bands at 96 k-points) on 16 vCPUs (AMD EPYC).", "r²SCAN+SOC single point with band energies, 3 runs (5 atoms, 75 k-points): from 13 s (bands at 4 k-points) to 15 s (bands at 12 k-points) on 4 vCPUs (AMD EPYC), summing to 42 s.", "Gaussian-process model of a hybrid's correction to the bands, 4 runs: 1 to 2 s each on 4 vCPUs (AMD EPYC), summing to 5 s.", "HSE06+SOC single point with band energies, 3 runs (5 atoms, 36 k-points, light settings): from 81 s (bands at 18 k-points) to 94 s (bands at 22 k-points) on 16 vCPUs (AMD EPYC), summing to 4.3 min.", "r²SCAN+SOC single point with band energies, 2 runs (5 atoms, 75 k-points): 16 s (bands at 160 k-points) and 17 s (bands at 161 k-points) on 16 vCPUs (Intel Xeon).", "BoltzTraP2, band interpolation and Boltzmann transport, 3 runs (5 atoms, 7 bands): from 10 s to 14 s (both of those: 414 irreducible k-points) on 4 vCPUs (AMD EPYC), summing to 35 s.", "BoltzTraP2, band interpolation and search for valleys (5 atoms, 7 bands, 99 irreducible k-points): 2 s on 4 vCPUs (AMD EPYC).", "Together these used 93 vCPU-minutes."]}}